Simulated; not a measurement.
{"material": "amorphous B₆₇H₃₃ at 2.005 g/cm³", "family": "covalent amorphous films", "design": {"base": "B", "second": "H", "second_percent": 33, "third": null, "third_percent": 0, "fourth": null, "fourth_percent": 0, "packing": 99}, "nominal_atomic_percent": {"B": 67.0, "H": 33.0}, "method": "One cell of this glass, which learned potentials quenched from the melt and DFT then relaxed. One cell's values scatter about the glass's. Springs hindered gas molecules from forming while it was hot, and where there is Si they also hinder any O from bonding to C or H. The density is an input. So fast a quench leaves far more dangling bonds than a real film has, and the composition may really crystallise or unmix. VASP then calculated the cells in r²SCAN+rVV10 at one k-point, without spin. A cell counts as relaxed if no force is over 0.15 eV/Å. A learned potential proposes how the ions follow a strain or a field, and directions in which it slides are pinned. That can leave one cell's modulus a fifth too high. The moduli are Voigt's averages, an upper bound. Neighbours are counted within 0.4 Å of the sum of their covalent radii but not across four-membered rings, and their means are over the atoms other than hydrogen. The mean bond length averages each kind of bond's median, and leaves out bonds to hydrogen. The formation energy is from the elements' crystals and molecules, whose runs had their own cutoff and k-meshes, with no correction. The electrons' responses are plain r²SCAN's. The spectrum is of independent electrons on a finer mesh, with the empty bands raised by HSE06's shift. The index is at 633 nm, from ε∞ in a finite field, with that spectrum's dispersion. A defect's absorption can pull a cell's index below √ε∞.", "check_against_measurements": {"summary": "Against measurements on deposited films, at their measured densities, this method's mean error, and its root-mean-square error in a change, were: Young's modulus 15% high and 31% (9 cases, and 4 with no value); index 31% high and 76% (10 cases, and 7 with no value); dielectric constant κ 4% low and 23% (13 cases, and 1 with no value). Over amorphous materials of all sorts, they were 1% high and 2% for 50 bond lengths, and 1% high and 13% for 53 coordination numbers. The index did no better than predicting no change. No formation energy or thermal conductivity was compared.", "properties": {"Young's modulus": {"bar": "missed, with an error in a change of 31%, against a bar of 22% and 143% for predicting no change", "least_change_taken_as_resolved": "37%"}, "dielectric constant κ": {"bar": "missed, with an error in a change of 23%, against a bar of 15% and 40% for predicting no change", "least_change_taken_as_resolved": "27%"}, "mean bond length": {"bar": "missed, with an error in a change of 2.7% among films, against a bar of 2% and 22% for predicting no change", "least_change_taken_as_resolved": "4%"}, "mean coordination number": {"bar": "missed, with an error in a change of 13% (15% among films), against a bar of 10% and 69% for predicting no change", "least_change_taken_as_resolved": "17%"}}, "failed": {"refractive index": "an error in a change of 76%, against a bar of 3.5% and 18% for predicting no change"}}, "atoms_in_the_cell": {"B": 86, "H": 42}, "density_g_per_cm3": 2.005, "youngs_modulus_gpa": 216.6, "mean_coordination": 6.256, "mean_bond_length_angstrom": 1.759, "formation_energy_ev_per_atom": 0.112, "pressure_gpa": 13.949, "bulk_modulus_gpa": 139.513, "shear_modulus_gpa": 87.251, "hse06_gap_between_levels_at_gamma_ev": 1.273, "failures": ["It gave no response to a field. The electrons didn't reach self-consistency."], "structure_from_the_learned_potential": {"cubic_cell_side_angstrom": 9.303, "positions_angstrom": {"B": [[1.429, 5.211, 3.702], [0.438, 6.936, 9.101], [6.724, 8.593, 8.155], [3.379, 8.491, 8.442], [6.597, 2.315, 3.054], [4.011, 7.169, 3.023], [1.289, 7.745, 1.023], [9.29, 7.7, 4.882], [8.203, 7.491, 7.968], [3.2, 6.888, 7.77], [1.977, 7.577, 8.782], [1.664, 0.729, 6.241], [6.104, 0.617, 2.689], [9.047, 4.968, 4.261], [5.668, 7.541, 9.195], [5.98, 6.492, 6.355], [1.592, 6.215, 7.868], [3.02, 8.89, 5.618], [1.516, 4.509, 8.026], [7.43, 7.876, 0.186], [0.622, 7.737, 7.596], [8.854, 6.058, 5.598], [8.999, 2.679, 0.046], [2.264, 6.073, 5.009], [7.058, 5.054, 0.497], [1.192, 3.62, 0.319], [3.832, 8.217, 1.785], [3.976, 0.437, 4.508], [1.191, 6.867, 2.49], [5.372, 1.109, 5.388], [7.78, 4.945, 8.149], [2.626, 8.749, 0.586], [2.465, 6.819, 3.532], [0.499, 1.371, 2.352], [5.212, 6.102, 7.959], [3.305, 2.166, 8.148], [0.986, 5.066, 5.45], [9.113, 3.842, 7.949], [5.674, 9.116, 4.284], [2.759, 6.809, 1.797], [8.388, 2.241, 7.855], [3.915, 8.305, 6.909], [1.092, 0.091, 7.679], [2.816, 3.655, 7.221], [2.788, 3.733, 8.899], [1.38, 1.914, 3.907], [3.973, 2.099, 5.114], [8.09, 6.3, 9.271], [1.968, 0.85, 9.112], [1.048, 6.76, 6.097], [3.578, 2.019, 1.827], [4.472, 8.691, 0.376], [9.057, 7.517, 3.182], [6.467, 5.043, 7.032], [5.472, 7.772, 7.328], [7.046, 7.796, 6.689], [5.789, 2.68, 4.653], [3.049, 2.326, 3.544], [1.201, 3.766, 6.473], [2.781, 2.132, 6.371], [9.033, 2.838, 6.423], [5.572, 3.641, 3.169], [2.57, 2.33, 0.519], [8.16, 6.456, 4.087], [1.624, 0.35, 3.108], [6.748, 6.654, 1.079], [1.073, 2.178, 5.599], [2.809, 7.174, 6.117], [0.967, 1.916, 0.829], [2.806, 0.546, 7.411], [6.017, 4.569, 8.557], [4.218, 3.512, 4.215], [6.687, 1.166, 4.267], [5.331, 2.392, 1.828], [4.536, 8.925, 3.108], [0.564, 8.717, 2.198], [9.275, 1.142, 6.761], [1.698, 0.037, 4.721], [3.246, 0.655, 2.793], [1.265, 8.064, 3.718], [5.509, 5.788, 0.356], [0.13, 1.06, 8.783], [9.217, 5.822, 2.82], [4.008, 3.468, 2.528], [7.693, 6.178, 6.774], [4.621, 0.677, 1.685]], "H": [[6.447, 3.261, 5.412], [0.312, 2.35, 3.296], [8.803, 5.188, 1.945], [9.27, 5.888, 0.372], [8.647, 1.104, 2.42], [1.045, 4.385, 1.203], [5.488, 3.528, 8.578], [6.64, 0.458, 8.249], [7.862, 8.701, 0.879], [3.438, 6.069, 5.564], [4.903, 0.558, 0.288], [8.546, 8.438, 2.464], [7.651, 2.713, 2.722], [1.942, 4.306, 3.17], [7.216, 2.111, 7.849], [6.989, 6.475, 4.041], [6.125, 4.673, 3.039], [6.255, 4.191, 6.284], [3.579, 4.402, 0.121], [7.345, 4.277, 1.315], [3.899, 4.495, 4.783], [3.948, 5.823, 7.883], [6.661, 6.881, 2.219], [3.666, 4.27, 6.694], [3.574, 4.404, 1.992], [6.888, 0.078, 2.002], [2.949, 5.884, 1.099], [5.812, 2.593, 0.773], [4.631, 5.495, 1.046], [6.086, 8.069, 4.561], [5.55, 0.961, 6.542], [5.42, 6.347, 5.326], [7.341, 8.524, 5.853], [8.743, 0.257, 9.267], [8.816, 8.692, 5.268], [4.891, 6.396, 3.149], [8.177, 3.141, 5.684], [4.479, 2.008, 8.244], [8.497, 3.943, 4.105], [8.432, 0.467, 6.321], [7.795, 0.987, 4.617], [8.107, 2.777, 0.8]]}}, "structure_relaxed_by_dft": {"cubic_cell_side_angstrom": 9.303, "positions_angstrom": {"B": [[1.379, 5.276, 3.697], [0.35, 6.995, 9.109], [6.686, 8.605, 8.267], [3.305, 8.631, 8.508], [6.47, 2.118, 2.885], [4.015, 7.136, 3.031], [1.26, 7.763, 1.059], [9.292, 7.729, 4.92], [8.198, 7.504, 8.02], [3.173, 6.862, 7.807], [1.949, 7.575, 8.817], [1.695, 0.73, 6.212], [6.186, 0.321, 2.783], [9.007, 4.993, 4.245], [5.645, 7.529, 0.022], [5.94, 6.542, 6.408], [1.556, 6.233, 7.809], [3.054, 8.894, 5.708], [1.458, 4.498, 8.037], [7.421, 7.826, 0.275], [0.612, 7.723, 7.572], [8.816, 6.08, 5.614], [9.015, 2.645, 9.292], [2.224, 6.092, 5.025], [7.041, 4.97, 0.439], [1.227, 3.624, 0.328], [4.039, 7.986, 1.682], [4.022, 0.336, 4.522], [1.205, 6.879, 2.509], [5.37, 1.05, 5.369], [7.728, 4.879, 8.095], [2.622, 8.754, 0.679], [2.469, 6.85, 3.557], [0.546, 1.372, 2.317], [5.183, 6.089, 7.961], [3.333, 2.214, 8.117], [0.941, 5.073, 5.453], [9.07, 3.812, 7.873], [5.661, 8.988, 4.315], [2.758, 6.793, 1.765], [8.366, 2.233, 7.817], [3.9, 8.294, 7.004], [1.167, 0.079, 7.694], [2.754, 3.663, 7.166], [2.785, 3.761, 8.873], [1.386, 1.963, 3.88], [3.978, 2.066, 5.032], [8.058, 6.232, 9.231], [2.092, 0.868, 9.083], [1.023, 6.782, 6.101], [3.587, 2.169, 1.848], [4.425, 8.82, 0.405], [9.065, 7.578, 3.234], [6.446, 5.034, 6.952], [5.454, 7.794, 7.403], [7.035, 7.833, 6.764], [5.786, 2.588, 4.591], [3.026, 2.545, 3.503], [1.1, 3.801, 6.489], [2.839, 2.114, 6.339], [9.012, 2.783, 6.356], [5.629, 3.62, 3.141], [2.584, 2.365, 0.523], [8.142, 6.502, 4.115], [1.727, 0.416, 3.04], [6.736, 6.546, 1.101], [1.101, 2.172, 5.588], [2.79, 7.134, 6.174], [0.983, 1.943, 0.799], [2.871, 0.589, 7.362], [5.965, 4.559, 8.488], [4.274, 3.551, 4.225], [6.691, 1.067, 4.239], [5.233, 2.69, 1.727], [4.579, 8.978, 3.018], [0.542, 8.827, 2.222], [9.299, 1.102, 6.812], [1.974, 0.099, 4.616], [3.338, 0.861, 2.955], [1.277, 8.149, 3.735], [5.49, 5.726, 0.349], [0.157, 1.039, 8.722], [9.17, 5.9, 2.833], [4.011, 3.664, 2.545], [7.674, 6.204, 6.795], [4.837, 0.959, 1.836]], "H": [[6.49, 3.118, 5.355], [0.164, 2.192, 3.305], [8.769, 5.332, 1.905], [9.244, 5.894, 0.354], [8.738, 0.858, 2.272], [1.062, 4.36, 1.241], [5.386, 3.554, 8.396], [6.653, 0.474, 8.392], [7.963, 8.601, 0.937], [3.387, 6.051, 5.668], [4.946, 0.675, 0.479], [8.523, 8.391, 2.452], [7.541, 2.405, 2.47], [1.898, 4.383, 3.157], [7.188, 2.128, 7.791], [6.971, 6.541, 4.057], [6.328, 4.571, 3.098], [6.244, 4.254, 6.118], [3.601, 4.456, 0.027], [7.375, 4.212, 1.264], [4.064, 4.517, 4.874], [3.882, 5.805, 8.013], [6.717, 6.703, 2.257], [3.579, 4.341, 6.663], [3.544, 4.635, 2.113], [6.935, 9.031, 2.116], [2.85, 5.837, 1.086], [5.708, 2.863, 0.674], [4.626, 5.423, 1.054], [5.998, 7.943, 4.654], [5.541, 0.945, 6.533], [5.35, 6.402, 5.392], [7.3, 8.558, 5.908], [8.797, 0.238, 9.242], [8.831, 8.726, 5.288], [4.899, 6.362, 3.181], [8.186, 3.024, 5.564], [4.51, 2.057, 8.215], [8.441, 3.977, 4.053], [8.449, 0.427, 6.401], [7.821, 0.996, 4.579], [8.124, 2.678, 0.76]]}}, "run_times": ["melt and quenches on learned NEPs in LAMMPS, and an anneal on PET-MAD-S 1.6, 6 runs (128 to 130 atoms): 5,410 to 7,908 s each on 4 vCPUs (AMD EPYC, Intel Xeon).", "r²SCAN+rVV10 relaxation in VASP, 5 runs (128 to 130 atoms): 336 to 902 s each on 16 vCPUs (AMD EPYC, Intel Xeon).", "r²SCAN response to a field in VASP, 2 runs (130 atoms): 802 to 1,022 s each on 16 vCPUs (AMD EPYC).", "r²SCAN+rVV10 force constants in VASP, 2 runs (130 atoms): 537 to 724 s each on 16 vCPUs (AMD EPYC).", "r²SCAN+rVV10 elastic constants in VASP, 5 runs (128 to 130 atoms): 643 to 1,509 s each on 16 vCPUs (AMD EPYC, Intel Xeon).", "HSE06 levels in VASP, 3 runs (128 to 130 atoms): 55 to 57 s each on 16 vCPUs (AMD EPYC).", "r²SCAN optical spectrum in VASP, 3 runs (128 to 130 atoms): 184 to 236 s each on 16 vCPUs (AMD EPYC, Intel Xeon).", "r²SCAN response to a field in VASP, with no result: 2,584 s on 16 vCPUs (AMD EPYC)."]}